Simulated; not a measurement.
{"formula": "MgFe6Ge4", "space_group": "R-3m", "property": "altermagnetism and spin splitting", "method": {"name": "r²SCAN", "program": "dft", "known_error": "Its classing of a given order agreed with a second analysis for all 137 antiferromagnets in our tests, so it is as sure as the calculated order and structure."}, "notes": ["The remaining notes are on the crystal's structure and ground state.", "r²SCAN puts the magnetic metals Cr, Fe and Co too low in energy beside many of their compounds, so one that has been made can seem unstable, most of all where that element is among its competing phases.", "r²SCAN can give a metal moments that are too large, or that the real one lacks, and can choose the wrong order."], "values": {"is_altermagnet": false, "largest_spin_moment_within_a_sphere_μB": 2.66, "best_other_order_less_best_altermagnet_meV_per_magnetic_atom": -299}, "structure": {"cell": {"a": 5.091, "c": 19.932}, "sites": [["Mg", "3a", 0, 0, 0], ["Fe", "18h", 0.1625, 0.8375, 0.4361], ["Ge", "6c", 0, 0, 0.1306], ["Ge", "6c", 0, 0, 0.333]], "relaxed_in": "r²SCAN", "starting_structure": "a calculated one from the Open Quantum Materials Database"}, "ground_state": {"method": "r²SCAN", "program": "dft", "energy_above_hull_meV_per_atom": 50, "magnetic_order": "antiferromagnetic"}, "notes_on_the_results": {"notes": ["In the calculated order, spins are parallel out to 3.92 Å, and opposed in all of the Fe–Fe pairs at 4.10 Å and in none at 4.41 Å. The real crystal's pattern can be another.", "It isn't an altermagnet, since a translation takes one spin's atoms to the other's, which makes the two spins' bands the same at every k-point. Of the orders that were searched, the best altermagnet lies 299 meV per Fe higher. That compares the best order of each sort on the structure and k-points of the search's rougher runs, and so leaves out what each gains by relaxing."]}}